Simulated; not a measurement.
{"material": "amorphous SiO₂/largely crystalline HfO₂ with an oxide layer of 75% Ta and 25% Ca", "family": "dipole layers between amorphous silica and largely crystalline hafnia", "design": {"dopant": "Ca", "codopant": "Ta", "share": 75}, "added_cations_1e14_per_cm2": {"Ca": 1.81, "Ta": 5.44}, "method": "Learned potentials made this structure. NEP89 quenched the two films, and PET-MAD relaxed them, and then, with every mass set to 25 u, melted the middle of the stack at 5000 K, held it at 3200 K for 4.5 ps, cooled it to 1400 K in 9 ps and then to 100 K, and relaxed it. r²SCAN at 500 eV (PAW, Γ point, dipole correction) then relaxed it for up to 12 steps, towards 0.12 eV/Å. Atoms tagged 0 stayed where the potentials put them, and those tagged 2 moved as one body. The undoped stacks' and crystalline oxides' values were calculated beforehand in the DFT code, with the same PAW files. A threshold shift is the vacuum step of a blank, which is the same stack with a layer of HfO₂, less this stack's.", "check_against_measurements": "This method missed its check: for six elements, differences between mean shifts were 0.32 V off, where 0.25 was allowed and predicting no change gives 0.44. That supports a large change's direction, and not its size. The other quantities are unchecked. No measured shift was compared for Ca.", "limits": "There is no silicon channel, gate metal or fixed charge, and the layer was put at the interface by hand. The potentials have no explicit long-range electrostatics. PET-MAD's energies favour large dipoles more than r²SCAN's do, so it probably exaggerates differences between layers. The slab's free faces can set its gap. The melt's height is fixed by an assumed volume for each oxide, which the added thickness mostly repeats.", "note": "This is one small glass. Its step scatters from glass to glass by 0.6 to 1.2 V, depending on the layer, so only the mean of many is a prediction. A state's shares are as the DFT code divides it among the atoms, and another division would give other shares.", "zero_of_the_shifts": "The blank only adds HfO₂ to HfO₂, which should shift nothing, yet its vacuum step lies 0.26 ± 0.05 V from that of the stack with no layer, for an unknown cause. So the zero of these shifts is unsure by about that much, and those from the blank were mostly more negative than the measured ones.", "threshold_shift_of_all_cells_V": {"mean": -0.268, "standard_error": 0.07, "cells": 128, "mean_from_the_stack_with_no_layer": -0.003}, "r2SCAN": {"vacuum_step_hafnia_less_silica_eV": -1.22, "slab_gap_eV": 3.788, "highest_filled_state_shares": {"O": 0.94, "Si": 0.03, "Hf": 0.01, "Ta": 0.01, "Ca": 0.01}, "lowest_empty_state_shares": {"O": 0.34, "Si": 0.0, "Hf": 0.07, "Ta": 0.59, "Ca": 0.0}, "threshold_shift_V": 0.117, "largest_force_left_eV_per_angstrom": 0.082, "dopants": {"Ca": {"effective_coordination_number": 4.51, "oxygen_bond_angstrom": 2.359, "share_of_its_oxygens_on_Si": 0.11, "share_of_its_oxygens_on_Hf": 0.78}, "Ta": {"effective_coordination_number": 4.87, "oxygen_bond_angstrom": 1.925, "share_of_its_oxygens_on_Si": 0.27, "share_of_its_oxygens_on_Hf": 0.58}}, "Si_O_Si_bridges": 43, "oxygens_on_one_Si": 10, "O_O_bonds": 0}, "structure_from_the_learned_potentials": {"cell_angstrom": [10.5, 10.5, 29.0], "elements": "O Si O Si O O Si Si O Si O Si O O O O Si O O O O Si Si O O O Si O O O O O Si O O O O Si O O O O Si O O Si Si Si O O O Si O O Si O O O O O O Si Si O O O O O Si Si Si Si O O O O O Hf O Hf O Hf O O O O Hf O O O Hf O O O Hf Hf O O O O O Hf O O O Hf O O O O O Hf Hf Hf Hf Hf Hf O O Hf O O O O Hf Hf O Hf O O Hf O Hf O O O O Hf Hf Hf O O O O O Ta O O O O O O O O Ta Ta O Ca Ca Ta O O Ta O O O O Ta O", "tags": "1100011110000011101010000110011010101000100101000000110010011111111111001212111211112212122112111112212212221221121221222122121222221111221212111111111111111111111111111", "positions_angstrom": [[5.405, 0.738, 14.324], [8.881, 2.326, 10.18], [5.775, 4.204, 5.279], [0.482, 7.724, 5.923], [7.397, 4.171, 7.289], [2.032, 3.118, 13.648], [5.509, 0.734, 10.16], [7.431, 8.632, 13.747], [8.8, 1.864, 11.713], [7.151, 4.893, 5.842], [1.87, 5.605, 8.158], [2.647, 4.184, 8.168], [4.549, 8.046, 6.18], [10.038, 4.964, 7.154], [7.453, 2.637, 9.403], [5.367, 5.335, 10.33], [5.665, 6.865, 9.656], [0.224, 9.252, 5.378], [7.109, 7.791, 9.681], [6.677, 8.81, 7.293], [5.144, 2.412, 10.264], [1.114, 0.074, 5.831], [10.056, 5.0, 5.523], [2.691, 8.866, 8.084], [0.391, 0.531, 7.199], [7.652, 9.155, 15.309], [2.324, 4.38, 12.635], [0.072, 7.45, 7.498], [1.223, 1.496, 5.05], [10.344, 6.08, 9.721], [2.263, 9.254, 10.662], [8.544, 4.627, 5.018], [3.414, 9.115, 9.537], [0.797, 4.043, 5.042], [3.869, 4.027, 12.069], [3.434, 2.932, 5.334], [6.785, 10.452, 9.404], [5.918, 7.465, 6.812], [4.088, 4.281, 7.433], [10.306, 6.548, 5.04], [8.427, 9.569, 12.807], [8.363, 1.619, 7.384], [0.286, 5.98, 8.179], [1.144, 4.547, 11.549], [2.669, 10.062, 5.884], [8.63, 5.683, 13.473], [9.507, 0.617, 8.006], [7.537, 9.067, 8.639], [5.611, 6.534, 8.104], [2.092, 7.518, 5.871], [8.942, 9.605, 8.111], [4.738, 3.371, 6.236], [0.753, 0.302, 12.24], [9.772, 1.169, 9.479], [7.131, 2.637, 7.774], [1.788, 3.089, 7.296], [9.1, 5.412, 11.924], [5.706, 2.26, 7.007], [6.842, 6.506, 5.874], [9.738, 3.671, 10.032], [4.205, 0.039, 9.472], [1.941, 9.712, 12.188], [4.47, 3.903, 10.515], [7.873, 7.136, 13.415], [3.073, 3.854, 9.682], [4.44, 7.9, 10.003], [5.576, 0.376, 11.728], [3.376, 10.031, 12.942], [5.003, 10.25, 13.109], [10.212, 4.941, 10.878], [1.808, 2.898, 5.658], [3.081, 8.616, 6.518], [0.204, 2.756, 16.021], [2.001, 9.043, 23.978], [8.678, 2.555, 19.827], [5.501, 9.041, 23.974], [2.066, 1.098, 16.377], [10.463, 0.722, 16.638], [9.058, 9.579, 17.834], [3.752, 2.643, 23.54], [3.664, 2.02, 18.464], [2.504, 0.408, 18.425], [8.524, 1.352, 17.073], [6.109, 0.188, 17.379], [3.754, 4.113, 22.149], [7.253, 4.112, 22.158], [6.497, 5.921, 16.742], [2.01, 6.6, 23.922], [3.64, 9.286, 18.595], [0.25, 4.116, 22.161], [7.25, 2.639, 23.544], [2.044, 5.54, 20.415], [5.06, 7.404, 16.795], [9.0, 6.599, 23.929], [3.262, 7.17, 19.922], [0.08, 2.654, 20.034], [2.114, 4.682, 16.169], [5.256, 7.684, 19.813], [0.548, 1.525, 18.566], [2.004, 3.792, 23.97], [7.255, 1.386, 21.958], [5.486, 8.904, 18.091], [3.759, 6.641, 21.964], [0.243, 1.39, 21.963], [2.316, 5.763, 13.463], [5.504, 5.23, 22.446], [0.248, 9.361, 22.164], [7.254, 6.639, 21.967], [7.284, 7.512, 18.092], [3.749, 9.361, 22.157], [8.999, 3.79, 23.978], [7.26, 4.115, 19.754], [0.171, 6.201, 19.77], [3.752, 7.892, 23.55], [0.087, 9.443, 19.538], [0.25, 7.894, 23.557], [9.001, 5.231, 22.453], [1.752, 0.038, 20.282], [5.502, 1.347, 23.91], [7.251, 7.891, 23.554], [3.75, 1.386, 21.958], [9.133, 0.122, 20.322], [7.253, 9.358, 22.159], [5.502, 6.597, 23.923], [7.027, 0.827, 15.621], [0.249, 2.643, 23.548], [5.752, 5.145, 20.388], [5.502, 10.475, 22.441], [0.253, 6.642, 21.972], [8.999, 9.042, 23.982], [1.999, 10.478, 22.446], [5.498, 3.789, 23.97], [7.31, 7.78, 20.173], [3.011, 6.438, 18.126], [7.692, 4.566, 14.079], [9.298, 7.915, 20.088], [1.999, 1.351, 23.914], [8.999, 10.479, 22.447], [7.745, 0.823, 18.896], [2.004, 5.232, 22.448], [10.143, 6.778, 17.813], [8.997, 1.348, 23.921], [6.328, 2.387, 18.97], [2.502, 7.374, 15.502], [6.732, 9.684, 19.648], [1.104, 7.108, 14.258], [10.339, 0.279, 14.72], [5.028, 5.424, 15.306], [4.885, 4.691, 17.68], [1.41, 7.923, 19.869], [10.153, 5.826, 14.191], [8.166, 1.5, 14.16], [0.993, 9.702, 17.709], [7.604, 4.698, 17.896], [9.439, 0.612, 13.077], [3.504, 6.032, 16.391], [8.838, 5.341, 20.396], [9.683, 4.588, 16.809], [5.721, 3.554, 14.116], [5.043, 2.86, 17.506], [6.389, 2.673, 16.129], [3.935, 2.805, 15.865], [2.05, 2.855, 15.531], [10.383, 8.129, 15.419], [5.86, 8.864, 13.342], [1.294, 8.367, 12.922], [8.218, 6.465, 15.936], [9.095, 7.938, 16.772], [0.247, 4.286, 18.968]]}, "structure_after_r2SCAN": {"cell_angstrom": [10.5, 10.5, 29.0], "elements": "O Si O Si O O Si Si O Si O Si O O O O Si O O O O Si Si O O O Si O O O O O Si O O O O Si O O O O Si O O Si Si Si O O O Si O O Si O O O O O O Si Si O O O O O Si Si Si Si O O O O O Hf O Hf O Hf O O O O Hf O O O Hf O O O Hf Hf O O O O O Hf O O O Hf O O O O O Hf Hf Hf Hf Hf Hf O O Hf O O O O Hf Hf O Hf O O Hf O Hf O O O O Hf Hf Hf O O O O O Ta O O O O O O O O Ta Ta O Ca Ca Ta O O Ta O O O O Ta O", "tags": "1100011110000011101010000110011010101000100101000000110010011111111111001212111211112212122112111112212212221221121221222122121222221111221212111111111111111111111111111", "positions_angstrom": [[5.441, 0.731, 14.305], [8.906, 2.337, 10.177], [5.775, 4.204, 5.279], [0.482, 7.724, 5.923], [7.397, 4.171, 7.289], [2.016, 3.146, 13.621], [5.509, 0.746, 10.146], [7.49, 8.655, 13.724], [8.825, 1.886, 11.71], [7.151, 4.893, 5.842], [1.87, 5.605, 8.158], [2.647, 4.184, 8.168], [4.549, 8.046, 6.18], [10.038, 4.964, 7.154], [7.474, 2.65, 9.401], [5.379, 5.343, 10.322], [5.675, 6.872, 9.653], [0.224, 9.252, 5.378], [7.122, 7.789, 9.673], [6.677, 8.81, 7.293], [5.152, 2.429, 10.243], [1.114, 0.074, 5.831], [10.056, 5.0, 5.523], [2.691, 8.866, 8.084], [0.391, 0.531, 7.199], [7.678, 9.179, 15.29], [2.334, 4.415, 12.63], [0.072, 7.45, 7.498], [1.223, 1.496, 5.05], [10.329, 6.086, 9.713], [2.275, 9.231, 10.665], [8.544, 4.627, 5.018], [3.418, 9.119, 9.534], [0.797, 4.043, 5.042], [3.872, 4.062, 12.058], [3.434, 2.932, 5.334], [6.778, 10.458, 9.383], [5.918, 7.465, 6.812], [4.088, 4.281, 7.433], [10.306, 6.548, 5.04], [8.5, 9.587, 12.798], [8.363, 1.619, 7.384], [0.286, 5.98, 8.179], [1.174, 4.6, 11.527], [2.669, 10.062, 5.884], [8.662, 5.691, 13.477], [9.507, 0.617, 8.006], [7.537, 9.067, 8.639], [5.611, 6.534, 8.104], [2.092, 7.518, 5.871], [8.942, 9.605, 8.111], [4.738, 3.371, 6.236], [0.816, 0.325, 12.242], [9.778, 1.167, 9.476], [7.131, 2.637, 7.774], [1.788, 3.089, 7.296], [9.118, 5.389, 11.929], [5.706, 2.26, 7.007], [6.842, 6.506, 5.874], [9.785, 3.666, 10.027], [4.197, 0.05, 9.472], [1.98, 9.711, 12.188], [4.473, 3.916, 10.507], [7.937, 7.16, 13.395], [3.079, 3.853, 9.675], [4.459, 7.917, 9.987], [5.609, 0.407, 11.712], [3.428, 10.017, 12.914], [5.048, 10.253, 13.083], [10.228, 4.95, 10.872], [1.808, 2.898, 5.658], [3.081, 8.616, 6.518], [0.198, 2.815, 16.007], [1.921, 9.146, 23.996], [8.623, 2.633, 19.848], [5.422, 9.143, 23.992], [2.062, 1.168, 16.396], [10.459, 0.782, 16.633], [9.039, 9.63, 17.838], [3.672, 2.746, 23.558], [3.654, 2.088, 18.432], [2.468, 0.494, 18.447], [8.521, 1.404, 17.068], [6.098, 0.242, 17.354], [3.674, 4.216, 22.168], [7.174, 4.214, 22.177], [6.492, 5.992, 16.766], [1.93, 6.702, 23.941], [3.619, 9.394, 18.619], [0.171, 4.218, 22.18], [7.171, 2.741, 23.563], [1.98, 5.607, 20.432], [5.019, 7.464, 16.817], [8.921, 6.702, 23.948], [3.218, 7.217, 19.926], [0.024, 2.691, 20.061], [2.131, 4.712, 16.17], [5.208, 7.765, 19.809], [0.511, 1.626, 18.55], [1.925, 3.894, 23.988], [7.176, 1.489, 21.977], [5.447, 8.981, 18.098], [3.68, 6.744, 21.982], [0.164, 1.492, 21.982], [2.342, 5.786, 13.477], [5.424, 5.333, 22.465], [0.169, 9.464, 22.183], [7.174, 6.742, 21.986], [7.248, 7.575, 18.077], [3.67, 9.464, 22.176], [8.92, 3.893, 23.996], [7.189, 4.173, 19.768], [0.104, 6.268, 19.796], [3.673, 7.995, 23.569], [0.045, 9.506, 19.556], [0.171, 7.997, 23.576], [8.922, 5.334, 22.472], [1.686, 0.154, 20.299], [5.423, 1.45, 23.928], [7.172, 7.994, 23.572], [3.67, 1.489, 21.977], [9.109, 0.221, 20.326], [7.174, 9.461, 22.178], [5.423, 6.7, 23.942], [7.041, 0.862, 15.605], [0.17, 2.746, 23.566], [5.684, 5.226, 20.396], [5.423, 10.578, 22.459], [0.174, 6.744, 21.991], [8.92, 9.145, 24.0], [1.92, 10.581, 22.465], [5.419, 3.892, 23.989], [7.26, 7.814, 20.168], [3.004, 6.467, 18.138], [7.694, 4.594, 14.069], [9.241, 8.003, 20.104], [1.92, 1.454, 23.933], [8.92, 10.581, 22.466], [7.73, 0.884, 18.884], [1.925, 5.334, 22.466], [10.102, 6.835, 17.847], [8.918, 1.451, 23.939], [6.311, 2.441, 18.938], [2.489, 7.411, 15.516], [6.73, 9.735, 19.628], [1.111, 7.128, 14.269], [10.392, 0.298, 14.718], [5.044, 5.497, 15.314], [4.884, 4.727, 17.661], [1.378, 7.999, 19.873], [10.169, 5.824, 14.21], [8.224, 1.516, 14.169], [0.973, 9.784, 17.735], [7.581, 4.765, 17.927], [9.496, 0.64, 13.075], [3.515, 6.082, 16.404], [8.737, 5.454, 20.407], [9.654, 4.613, 16.846], [5.72, 3.621, 14.111], [5.036, 2.896, 17.46], [6.4, 2.706, 16.093], [3.941, 2.85, 15.811], [2.041, 2.906, 15.513], [10.387, 8.137, 15.438], [5.925, 8.874, 13.291], [1.318, 8.386, 12.938], [8.212, 6.499, 15.939], [9.074, 7.986, 16.774], [0.164, 4.352, 19.028]]}, "run_times": ["melt and quench of 2 cells with the learned potential PET-MAD, 64 runs (169 atoms): 2,121 to 4,996 s each on 4 vCPUs (AMD EPYC, Intel Xeon).", "r²SCAN relaxation, 128 runs (169 atoms): 104 to 1,045 s each on 16 vCPUs (AMD EPYC, Intel Xeon).", "HSE06 single point, 4 runs (169 atoms): 406 to 755 s each on 16 vCPUs (AMD EPYC)."]}